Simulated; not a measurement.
{"formula": "La2Zn3", "space_group": "Cmcm", "property": "electric field gradients and quadrupole couplings", "method": {"name": "r²SCAN", "program": "dft", "known_error": "In our tests on 74 crystals, none a known magnet or with a U, 83 quadrupole couplings lay typically 10% from the measured ones, but small ones can be far off, and in four salts with nearly degenerate d orbitals Fe's Mössbauer splittings were mostly 1.6 to 3 times too large."}, "notes": ["The gradients are for atoms at rest. Vzz is the tensor's principal value of largest size. A coupling is the size of eQVzz/h, for the isotope's tabulated quadrupole moment Q (Stone, IAEA, INDC(NDS)-0833, 2021). A site's number counts its element's sites in the structure's order.", "The gradients are those of the magnetic state, whose order, uneven filling of the orbitals or slight distortion can give a site a gradient or an asymmetry that the structure's symmetry forbids. Where it makes a site's atoms differ, the largest is given. An NQR line leaves out the hyperfine field of that order, which would split it."], "caution": "Some of these results are doubtful; see the notes after them.", "values": {"sites": {"La1": {"Vzz_1e21_V_per_m2": 2.55, "asymmetry": 0.8, "Vzz_axis": "along a", "isotope": "139La", "quadrupole_coupling_size_MHz": 12.7, "highest_NQR_line_MHz": 2.53}, "La2": {"Vzz_1e21_V_per_m2": 9.25, "asymmetry": 0.06, "Vzz_axis": "along a", "isotope": "139La", "quadrupole_coupling_size_MHz": 46.1, "highest_NQR_line_MHz": 9.87}, "Zn1": {"Vzz_1e21_V_per_m2": 6.93, "asymmetry": 0.19, "isotope": "67Zn", "quadrupole_coupling_size_MHz": 20.4, "highest_NQR_line_MHz": 6.08}, "Zn2": {"Vzz_1e21_V_per_m2": 7.75, "asymmetry": 0.07, "isotope": "67Zn", "quadrupole_coupling_size_MHz": 22.9, "highest_NQR_line_MHz": 6.85}, "Zn3": {"Vzz_1e21_V_per_m2": 6.48, "asymmetry": 0.16, "isotope": "67Zn", "quadrupole_coupling_size_MHz": 19.1, "highest_NQR_line_MHz": 5.71}}}, "structure": {"cell": {"a": 3.762, "b": 28.215, "c": 4.592}, "sites": [["La", "4c", 0, 0.0703, 0.25], ["La", "4c", 0, 0.7929, 0.25], ["Zn", "4c", 0, 0.3833, 0.25], ["Zn", "4c", 0, 0.4769, 0.25], ["Zn", "4c", 0, 0.6666, 0.25]], "relaxed_in": "r²SCAN", "starting_structure": "a calculated one from the Alexandria database"}, "ground_state": {"method": "r²SCAN", "program": "dft", "energy_above_hull_meV_per_atom": 34, "magnetic_order": "ferromagnetic", "kind_of_order_is_decided_in_this_method": false}, "notes_on_the_results": {"notes": ["At Zn1, Zn2 and Zn3, a coarser mesh of k-points may change the gradient by up to a quarter, or by 0.04 × 10²¹ V/m² where it is small.", "The remaining notes are on the crystal's structure and ground state.", "The magnetic order is undecided, since a rougher run with opposed spins, which are slight within the atomic spheres, ended near or below parallel spins and wasn't followed up. DFT often gives a metal weak moments that the real one lacks, so this one's may not be real."]}, "run_times": {"this_property": ["r²SCAN single point with electric field gradients, 2 runs (10 atoms, spin-polarised): 2.0 min (880 k-points) and 3.2 min (2,250 k-points) on 16 vCPUs."]}}